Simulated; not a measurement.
{"formula": "Ag4Au3Sn2", "space_group": "C2/m", "property": "relaxed structure and formation energy", "method": {"name": "r²SCAN", "program": "dft", "known_error": "On alloys and other crystals with few anions or none in our tests, it missed measured formation enthalpies by 0.05 eV per atom and volumes by 1.5% on average. Its competing phases and elements may have used any of our builds. Put on one zero, their energies agreed within 0.13 meV per atom in nine of ten, but about one magnetic run in fifty ended in another state."}, "notes": ["The values with spin–orbit coupling rest on a further run, with no atom moved. All the others leave it out.", "The hull is built from a list of measured and predicted phases of these elements, in the same method. Most of those were relaxed by a learned potential and then loosely by DFT, which in a few left the potential's cell as it was.", "In our tests the cohesive energies of 22 transition metals missed by 0.4 eV per atom on average, and a compound carries its elements' errors in proportion.", "The states at the Fermi level are averaged over about 0.1 eV.", "A label such as Ag1 counts that element's sites, in the structure's order.", "The formation energy is relative to fcc Ag, fcc Au and grey Sn.", "Our list of phases has no other structure of this formula, so none was compared.", "r²SCAN puts grey tin, the reference for Sn, about 0.1 eV per atom too far below white tin, the metal (against the real difference in Mehl et al., arXiv:2010.07168). So a metal's formation energy can be about 0.1 eV too high for each Sn atom, as our fit to measured intermetallics also finds, with a wide scatter. That changes its energy above the hull only where elemental Sn is a competing phase."], "structure": {"cell": {"a": 13.008, "b": 4.043, "c": 7.168, "beta": 114.25}, "sites": [["Ag", "4i", 0.2138, 0, 0.3497], ["Ag", "4i", 0.4481, 0, 0.6445], ["Au", "2a", 0, 0, 0], ["Au", "4i", 0.1202, 0, 0.6694], ["Sn", "4i", 0.3445, 0, -0.0145]], "relaxed_in": "r²SCAN", "before_relaxation": {"source": "a calculated one from the Alexandria database", "space_group": "C2/m", "cell": {"a": 13.437, "b": 4.009, "c": 6.781, "beta": 103.9}, "sites": [["Ag", "4i", 0.2272, 0, 0.3407], ["Ag", "4i", 0.4361, 0, 0.6607], ["Au", "2a", 0, 0, 0], ["Au", "4i", 0.1041, 0, 0.6507], ["Sn", "4i", 0.3473, 0, 0.0235]]}}, "values": {"formation_energy_eV_per_atom": -0.004, "energy_above_hull_meV_per_atom": 81, "cohesive_energy_eV_per_atom": 3.15, "band_gap_eV": 0.0, "states_at_fermi_level_per_eV_per_atom": 0.28, "unenhanced_sommerfeld_coefficient_mJ_per_K2_per_mol_of_atoms": 0.67, "density_g_per_cm3": 12.17, "volume_Å3_per_atom": 19.1, "magnetic_order": "none", "formation_energy_with_spin_orbit_eV_per_atom": 0.0, "band_gap_with_spin_orbit_eV": 0.0, "states_at_fermi_level_with_spin_orbit_per_eV_per_atom": 0.29, "dimensions_of_bonding": 3, "is_polar": false, "nearest_neighbours_Å": {"Ag–Ag": 2.82, "Au–Sn": 2.83, "Ag–Au": 2.88}, "neighbours": {"Ag1": "5 Ag (2 at 2.82, 1 at 2.91 and 2 at 2.93 Å), 4 Au (1 at 2.88 and 3 at 3.00 Å) and 3 Sn (2 at 2.99 and 1 at 3.65 Å)", "Ag2": "6 Au (2 at 2.88, 2 at 2.97 and 2 at 3.10 Å), 4 Ag (1 at 2.90, 1 at 2.91 and 2 at 2.93 Å) and 2 Sn at 2.90 and 3.24 Å [cuboctahedron]", "Au1": "4 Sn at 2.83 Å, 6 Ag (2 at 2.88 and 4 at 3.10 Å) and 2 Au at 3.33 Å [cuboctahedron]", "Au2": "3 Sn (1 at 2.87 and 2 at 3.08 Å), 7 Ag (2 at 2.88, 2 at 2.97 and 3 at 3.00 Å) and 2 Au at 3.07 and 3.33 Å [cuboctahedron]", "Sn": "5 Au (2 at 2.83, 1 at 2.87 and 2 at 3.08 Å), 5 Ag (4 at 2.90 to 3.24 and 1 at 3.65 Å) and 2 Sn at 3.25 Å"}, "lowest_mixture_of_other_formulas": [{"formula": "Ag3Au", "space_group": "Pm-3m", "share_of_atoms": 0.593, "formation_energy_eV_per_atom": -0.059, "structure_is_from": "the Materials Project"}, {"formula": "AuSn", "space_group": "P6_3/mmc", "share_of_atoms": 0.222, "formation_energy_eV_per_atom": -0.13, "structure_is_from": "the Materials Project"}, {"formula": "Au2Sn3", "space_group": "Pnma", "share_of_atoms": 0.185, "formation_energy_eV_per_atom": -0.115, "structure_is_from": "our own calculations"}], "energy_above_that_mixture_meV_per_atom": 81}, "notes_on_the_results": {"notes": ["DFT reaches this structure both by itself and after a learned potential has taken the relaxation's first steps. No distortion of lower symmetry was looked for, except any that an order of spins or orbitals brings, so the crystal may be unstable against one.", "No lower state came from starting with parallel or opposed spins."]}, "run_times": {"relaxation_and_ground_state": ["The learned potential PET-MAD, first guess at the structure, which DFT may not use (9 atoms): 12 s on 4 vCPUs (AMD EPYC).", "r²SCAN single point, 7 runs (9 atoms): from 19 s to 43 s (both of those: 240 k-points, light settings) on 4 vCPUs (Intel Xeon), summing to 3.5 min.", "r²SCAN single point, 9 runs: from 10 s (9 atoms, 225 k-points, spin-polarised, light settings) to 72 s (18 atoms, 144 k-points, spin-polarised, light settings) on 16 vCPUs (Intel Xeon), summing to 4.5 min.", "r²SCAN relaxation, 4 runs (9 atoms): from 9 s (96 k-points, 3 steps) to 45 s (560 k-points, 10 steps) on 16 vCPUs (Intel Xeon), summing to 1.7 min.", "r²SCAN relaxation (9 atoms, 80 k-points, 7 steps): 33 s on 4 vCPUs (Intel Xeon).", "r²SCAN single point with band energies (9 atoms, 288 k-points, bands at 386 k-points): 28 s on 16 vCPUs (Intel Xeon).", "r²SCAN single point with density of states (9 atoms, 108 k-points, 864-point k-mesh for the density of states): 23 s on 16 vCPUs (Intel Xeon).", "r²SCAN+SOC single point with density of states (9 atoms, 108 k-points, 864-point k-mesh for the density of states): 68 s on 16 vCPUs (Intel Xeon).", "Together these used 2.5 vCPU-hours."]}}